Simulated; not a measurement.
{"formula": "Ca2SiO4", "space_group": "P2_1/m", "property": "elastic stiffness", "method": {"name": "r²SCAN, from the stresses under strains of about 1% with the atoms relaxed, at 0 K", "program": "dft", "known_error": "In our tests of r²SCAN on semiconductors and insulators without moments, the bulk modulus was typically 6% from the measured one (167 crystals), and the shear modulus 4%, mostly too high (57)."}, "notes": ["The constants are the independent ones, in Voigt's notation, with x along a and y in the plane of a and b.", "The first three moduli are a polycrystal's, as Hill's means of Reuss's and Voigt's bounds, and they give the sound speeds and the Debye temperature. The hydrostatic bulk modulus is a single crystal's, in the limit of zero pressure. The minimum conductivity is Cahill's estimate of what vibrations alone would carry in the same solid fully disordered, at high temperature, and isn't the crystal's.", "An elastically stable crystal can still have unstable vibrations.", "The remaining notes are on the crystal's structure and ground state.", "The gap in r²SCAN is typically 20 to 30% too narrow, by our tests."], "caution": "Some of these results are doubtful; see the notes after them.", "values": {"bulk_modulus_GPa": 108, "shear_modulus_GPa": 42.1, "young_modulus_GPa": 112, "poisson_ratio": 0.33, "elastically_stable": true, "elastic_constants_GPa": {"C11": 171, "C12": 86.1, "C13": 93.7, "C22": 228, "C23": 83.8, "C33": 107, "C44": 51.4, "C55": 72.2, "C66": 58.6, "C15": -30.6, "C25": -13.8, "C35": 15.5, "C46": -6.2}, "density_g_per_cm3": 3.12, "hydrostatic_bulk_modulus_GPa": 102, "bulk_modulus_bounds_GPa": [102, 115], "shear_modulus_bounds_GPa": [31.6, 52.6], "universal_anisotropy_index": 3.5, "bulk_over_shear_modulus": 2.57, "young_moduli_along_x_y_z_GPa": [61.0, 153, 33.4], "linear_compressibilities_along_x_y_z_per_TPa": [0.66, 1.1, 8.06], "longitudinal_sound_speed_km_per_s": 7.26, "transverse_sound_speed_km_per_s": 3.67, "mean_sound_speed_km_per_s": 4.12, "debye_temperature_K": 520, "minimum_lattice_thermal_conductivity_W_per_m_K": 1.5}, "measured": ["Measured on Ca2SiO4 (phase not stated): Young's modulus 140 GPa.", "Measured on Ca2SiO4 (P21/c): bulk modulus 103 GPa (powder).", "Measured on Ca2SiO4 (β (larnite), P21/c): density 3.326 g/cm³ (single crystal, single-crystal diffraction).", "Measured on Ca2SiO4 (β, P21/c): density 3.33 g/cm³.", "Measured on Ca2SiO4 (phase not stated): density 2.97 g/cm³ (293 K, approximate)."], "structure": {"cell": {"a": 5.308, "b": 6.992, "c": 5.472, "beta": 115.65}, "sites": [["Ca", "2a", 0, 0, 0], ["Ca", "2e", 0.2895, 0.25, 0.649], ["Si", "2e", 0.6474, 0.25, 0.3479], ["O", "2e", 0.3046, 0.25, 0.226], ["O", "2e", 0.7629, 0.25, 0.6823], ["O", "4f", 0.2406, 0.5618, 0.7463]], "relaxed_in": "r²SCAN", "starting_structure": "a calculated one from the Alexandria database"}, "ground_state": {"method": "r²SCAN", "program": "dft", "energy_above_hull_meV_per_atom": 35, "magnetic_order": "none"}, "notes_on_the_results": {"notes": ["The crystal is so anisotropic that its polycrystal's shear modulus, and what follows from that, is only a rough guide.", "The remaining notes are on the crystal's structure and ground state.", "The crystal lies 35 meV per atom above another structure of this formula, a measured one (COD 9014595) in space group Pnma."]}, "run_times": {"this_property": ["r²SCAN relaxation in a fixed cell for the elastic constants, 9 runs (14 atoms, 120 k-points): from 4 s (1 step) to 20 s (6 steps) on 16 vCPUs, summing to 88 s."]}}